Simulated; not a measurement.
{"formula": "CuC10N4H4S4Cl2", "space_group": "P-1", "property": "electric field gradients and quadrupole couplings", "method": {"name": "r²SCAN+rVV10", "program": "dft", "known_error": "In our tests on 74 crystals, none a known magnet or with a U, 83 quadrupole couplings lay typically 10% from the measured ones, but small ones can be far off, and in four salts with nearly degenerate d orbitals Fe's Mössbauer splittings were mostly 1.6 to 3 times too large."}, "notes": ["The gradients are for atoms at rest. Vzz is the tensor's principal value of largest size. A coupling is the size of eQVzz/h, for the isotope's tabulated quadrupole moment Q (Stone, IAEA, INDC(NDS)-0833, 2021). A site's number counts its element's sites in the structure's order.", "The gradients are those of the magnetic state, whose order, uneven filling of the orbitals or slight distortion can give a site a gradient or an asymmetry that the structure's symmetry forbids. Where it makes a site's atoms differ, the largest is given. An NQR line leaves out the hyperfine field of that order, which would split it.", "Our tests had no ²H, and no ¹⁴N in a molecule. Where water or a CH₃, NH₃ or NH₄ group turns, a measured coupling is an average, and can be far smaller.", "The remaining notes are on the crystal's structure and ground state.", "r²SCAN binds monovalent Cu in halides too weakly against divalent Cu and the metal, by 0.3 to 0.5 eV for each Cu atom in our tests against measurement. So it makes the real CuCl, CuBr and CuI unstable, and halides with less Cu too stable.", "Without a U, the gap in r²SCAN+rVV10 of a compound with moments on an open d shell can be several times too narrow.", "r²SCAN+rVV10 can choose the wrong magnetic order, or give one to a crystal that really has none."], "caution": "Some of these results are doubtful; see the notes after them.", "values": {"sites": {"Cu": {"Vzz_1e21_V_per_m2": -10.1, "asymmetry": 0.31, "Vzz_axis": "at 88° to its shortest bond (to N)", "isotope": "63Cu", "quadrupole_coupling_size_MHz": 53.7, "highest_NQR_line_MHz": 27.3}, "C1": {"Vzz_1e21_V_per_m2": -3.1, "asymmetry": 0.69}, "C2": {"Vzz_1e21_V_per_m2": 2.53, "asymmetry": 0.98}, "C3": {"Vzz_1e21_V_per_m2": -1.25, "asymmetry": 0.83}, "C4": {"Vzz_1e21_V_per_m2": -1.48, "asymmetry": 0.68}, "C5": {"Vzz_1e21_V_per_m2": 2.2, "asymmetry": 0.3}, "N1": {"Vzz_1e21_V_per_m2": -9.67, "asymmetry": 0.26, "isotope": "14N", "quadrupole_coupling_size_MHz": 4.78, "highest_NQR_line_MHz": 3.89}, "N2": {"Vzz_1e21_V_per_m2": -5.66, "asymmetry": 0.13, "isotope": "14N", "quadrupole_coupling_size_MHz": 2.8, "highest_NQR_line_MHz": 2.19}, "H1": {"Vzz_1e21_V_per_m2": 2.84, "asymmetry": 0.1, "isotope": "2H", "quadrupole_coupling_size_MHz": 0.196, "highest_NQR_line_MHz": 0.152}, "H2": {"Vzz_1e21_V_per_m2": 2.73, "asymmetry": 0.08, "isotope": "2H", "quadrupole_coupling_size_MHz": 0.189, "highest_NQR_line_MHz": 0.145}, "S1": {"Vzz_1e21_V_per_m2": -20.2, "asymmetry": 0.9, "isotope": "33S", "quadrupole_coupling_size_MHz": 33.9, "highest_NQR_line_MHz": 19.1}, "S2": {"Vzz_1e21_V_per_m2": -20.4, "asymmetry": 0.87, "isotope": "33S", "quadrupole_coupling_size_MHz": 34.2, "highest_NQR_line_MHz": 19.1}, "Cl": {"Vzz_1e21_V_per_m2": 12.5, "asymmetry": 0.43, "isotope": "35Cl", "quadrupole_coupling_size_MHz": 24.6, "highest_NQR_line_MHz": 12.7}}}, "structure": {"cell": {"a": 3.807, "b": 7.917, "c": 11.31, "alpha": 99.29, "beta": 97.78, "gamma": 91.88}, "sites": [["Cu", "1a", 0, 0, 0], ["C", "2i", 0.0601, 0.6605, 0.8576], ["C", "2i", 0.0787, 0.5326, 0.7607], ["C", "2i", 0.1336, 0.1565, 0.2717], ["C", "2i", 0.134, 0.2943, 0.3696], ["C", "2i", 0.4076, 0.0471, 0.4629], ["N", "2i", 0.0192, 0.4448, 0.3539], ["N", "2i", 0.0389, 0.1811, 0.1582], ["H", "2i", 0.1278, 0.6405, 0.9499], ["H", "2i", 0.1708, 0.4082, 0.7751], ["S", "2i", 0.2534, 0.9613, 0.3112], ["S", "2i", 0.2956, 0.2557, 0.5138], ["Cl", "2i", 0.3448, 0.1716, 0.9205]], "relaxed_in": "r²SCAN+rVV10", "starting_structure": "a measured one from the Crystallography Open Database"}, "ground_state": {"method": "r²SCAN+rVV10", "program": "dft", "energy_above_hull_meV_per_atom": 293, "magnetic_order": "antiferromagnetic"}, "notes_on_the_results": {"notes": ["By Löwdin's projections, Cu's d orbitals hold 9.39 electrons, and dxy + dx²−y² − (dxz + dyz)/2 − dz² is −0.53, with z along the axis of Vzz. These counts move charge from anions to cations, so they compare only between sites with like neighbours, and to about 0.03 electron. A positive imbalance makes Vzz more positive, but uneven p orbitals, which aren't counted, often outweigh it.", "Where the asymmetry is near 1, Vzz's sign and axis say little."]}, "run_times": {"this_property": ["r²SCAN+rVV10 single point with electric field gradients (50 atoms, 72 k-points, spin-polarised): 76 s on 16 vCPUs (AMD EPYC).", "r²SCAN+rVV10 single point (50 atoms, 72 k-points, spin-polarised): 2.8 min on 16 vCPUs (AMD EPYC).", "Together these used 66 vCPU-minutes."]}}